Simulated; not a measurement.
{"reaction": "[WF₄(OH)(H₂O)] + e⁻ ⇌ [WF₄(OH)(H₂O)]⁻", "what": "Reduction of W(V) with 4 × fluoride, at a net charge of 0, to W(IV), with no proton", "ligand": {"name": "fluoride", "as_a_neutral_molecule": "HF", "SMILES_without_its_movable_protons,_and_with_its_donors_numbered": "[F-:1]"}, "about": "An equilibrium in water at 25 °C and infinite dilution, of the sort that decides what wet etches, cleans and polishes dissolve and keep in solution. A complex here has one central atom, and is given in its lowest form found, with whatever number of bound waters that has. Ions and ligands are crossed to fill series, so many of these species would really precipitate, polymerise or react further, or form too slowly to be seen, and none of that is considered.", "series": ["Reduction of M(V) with 4 × fluoride, at a net charge of 0, to M(IV), with no proton", "Reduction of W(V) with 4 × L, at a net charge of 0, to W(IV), with no proton", "Reduction of W(V) with n × fluoride, at a net charge of 0, to W(IV), with no proton", "Reduction of W(V) with 4 × fluoride, at a net charge of q, to W(IV), with no proton"], "method": {"solvent": "There are two models of the water, both inside a continuum. The fuller one gives each solute 12 explicit outer waters, beyond any that are bound to its centre. The other has no outer waters. The continuum has no hydrogen bonds, and hydrates small or highly charged ions too weakly, so without outer waters a reaction that neutralises charge is often too favourable by many powers of ten.", "structures": "The learned potential OrbMol-v2, with a cheap continuum and corrections from DFT, searched the number of bound waters, the donors, the protons' places, the shape and the conformation. The lowest forms were then relaxed in B3LYP-D4 by PySCF, in C-PCM water with SMD's radii, with def2-SVP on H to F, def2-TZVP on heavier atoms (less the main groups' f functions), and diffuse functions on N, chalcogens and halogens. They were ranked by their free energy in ωB97M-V, the main method, less 8 kJ/mol for each bound water, which is our estimate of its gain from outer waters. The lowest was given outer waters, as were any close second and any likely form with one or two more bound waters, which may last only among outer ones. The lowest of those was then taken, by that method and the potential's vibrations, or by DFT's own where those were in doubt. It's used in every method. The model with no outer waters uses the form from which that cluster was begun, which needn't be its own lowest. Except under its clusters, a species is described below as it is with no outer waters.", "outer_waters": "The learned potential searched about 250 arrangements of the outer waters on that form, and B3LYP-D4 relaxed the whole of the likeliest cluster in which the solute keeps its protons and ligands. Its vibrations are from one-sided differences of DFT's forces, less the potential's estimate of their anharmonic error. A solute X has the chemical potential of X(H₂O)₁₂, less that of (H₂O)₁₂ at a twelfth of the liquid's concentration. One minimum so stands for the liquid's many arrangements. Bound waters may come off as it relaxes, which leaves more than 12 outer ones, and those further ones are subtracted at water's own chemical potential. The solute's conformation isn't searched again among the waters, so it may keep an inner hydrogen bond that they would really open. A free ligand, or an ion with only water's ligands, usually has the mean of two or three independent searches. Any CCSD(T) value with outer waters is ωB97M-V's, plus what CCSD(T) changes in the reaction without them, in which each proton is for this counted as H₃O⁺ less H₂O. There is none if a species has another form among the waters.", "free_energies": "All methods share the terms for nuclear motion: a rigid rotor with B3LYP-D4's unscaled harmonic vibrations, from differences of its forces, with Grimme's free-rotor entropy for modes under about 100 cm⁻¹. Small imaginary wavenumbers, which waters' nearly free turns often give, count as real. The terms include the spin's multiplicity and the symmetry number, which for a complex and its clusters is that of its donors on the nearest ideal polyhedron, halved if it's chiral and its ligand isn't. A linear complex has the whole molecule's, if that is larger. Other forms, conformers and orbital degeneracy aren't counted. Solutes are at 1 mol/L, and water is the pure liquid.", "stand_ins": "So it searched again, with a closed-shell element standing in for the centre, for the outer waters of [WF₄(OH)(H₂O)], and for the forms and outer waters of [WF₄(OH)(H₂O)]⁻. DFT relaxed both results with the real element, and the second was taken if it was clearly lower or a new form.", "energies": "Final energies are single points by PySCF, in the def2-TZVPD basis with density fitting, in SMD's continuum of water at 25 °C, with SMD18's radii for Br and I and at least 2 Å for each metal. Elements past Kr have def2's scalar-relativistic core potentials, and there is no other relativity, no spin–orbit coupling and no counterpoise correction. The second continuum is C-PCM, with 1.2 times the van der Waals radii (1.32 Å for H, and at least 2.4 Å for metals) and no surface tensions. The values in a vacuum are on the same structures. There most ions with two or more negative charges don't bind their last electrons, which only the basis holds in. Open shells are unrestricted. Several fillings of the centre's open shell were tried where its levels lie close.", "water": "With outer waters, a water molecule's chemical potential is the step from (H₂O)₁₂ to (H₂O)₁₃, by the means of about 16 searches of each. Without them, it's that of one molecule in the continuum, at 55.34 mol/L.", "protons": "With outer waters, the proton's chemical potential is calculated, as the step from (H₂O)₁₂ to H⁺(H₂O)₁₂. Without them it isn't calculated: its hydration free energy is −1112.5 kJ/mol, which Tissandier and colleagues derived from measurements (as given by Kelly, Cramer and Truhlar, J. Phys. Chem. B 111, 408).", "electrons": "The electron is at the standard hydrogen electrode, with H₂ gas at 1 bar calculated in the same method.", "properties": "Charges, spins and Wiberg's bond orders are of ωB97M-V's orbitals in SMD, in intrinsic atomic orbitals that are built on the free atoms' Hartree–Fock orbitals. The frontier levels are that calculation's too, where the lowest empty one is often a diffuse state, and the dipole is about the centre of mass.", "tests": "Of 464 species that were searched again with twice the starts, 13 came out over 14 kJ/mol lower with outer waters, which is 2.5 powers of ten in a constant, and 13 as much higher. The largest fall was 25 kJ/mol. Of 925 searches of outer waters on ions that had several, 1 ended over 25 kJ/mol above their middle one, or the lower of two. Such a stray is left out, but wouldn't be noticed in a complex with a ligand, which nearly always has only one. In 189 reactions with no outer waters, ωB97M-V/def2-QZVPPD was 2.9 kJ/mol from the main method on average (4.2% of their free energies' mean size). In 189 reactions with no outer waters, ωB97M-V by Psi4 was 0.9 kJ/mol from the main method on average (1.3% of their free energies' mean size).", "runs": "The runs below include those on rival forms, whose warnings needn't apply to the forms that are used."}, "no_value_with_outer_waters": "No cluster of [WF₄(OH)(H₂O)] lasted in DFT: in 5 attempts, a hydroxide or hydronium ion split off.", "results": [{"model": "with no outer waters", "equation": "[WF₄(OH)(H₂O)] + e⁻ ⇌ [WF₄(OH)(H₂O)]⁻", "known_error": "Against 76 potentials that were measured, or follow from measured constants, ωB97M-V's values with no outer waters were 0.47 V off on average (83% of their mean size), with a mean error of +0.43. The other methods' average misses were: PBE0-D3(BJ) 0.36, r²SCAN-D4 0.27, LC-ωPBE-D3(BJ) 0.44, CCSD(T) 0.29 (on 12). Between like-charged cases that differ only in the ion or the ligand, the 104 changes were off by 29% of their measured mean size, and 99% of the 83 of 0.2 V or more had the right sign. Within one oxidation state, the 46 changes were off by 18% of their measured mean size, and 100% of the 35 of 0.2 V or more had the right sign. The check of ωB97M-V, whose marks were 0.3 V, 50% and 85%, was missed. For the 5 with this case's charges, the mean error was +0.32, with a standard deviation of 0.23. Too few have this ion or this ligand to give an error for those.", "standard potential against the hydrogen electrode, in V": {"ωB97M-V": -0.23, "PBE0-D3(BJ)": -0.47, "r²SCAN-D4": -0.67, "LC-ωPBE-D3(BJ)": -0.35}, "agreement": "The 4 methods agree in sign, and span 0.44, or 191% of ωB97M-V's value. They share the structures and the model of the water, whose errors aren't in that spread.", "in_another_continuum": {"ωB97M-V in C-PCM": -0.18}}], "free_energy's_parts_kJ_per_mol, with H₂ as the reductant": {"ωB97M-V energy in a vacuum": 1375.3, "ωB97M-V SMD solvation": -219.7, "the protons' cited hydration": -1112.5, "B3LYP-D4 nuclear motion, with spin and symmetry": -20.8, "total with no outer waters": 22.3}, "species": [{"species": "[WF₄(OH)(H₂O)]", "spin": "doublet", "spins_tried": ["doublet"], "ωB97M-V_⟨S²⟩": 0.753, "coordination_number": 6, "shape": "octahedral", "opposite_each_other": ["F and F", "F and H₂O", "F and OH"], "bonds_to_the_centre": [{"donor": "F", "B3LYP-D4_lengths_Å": [1.9, 1.915, 1.942, 1.945], "ωB97M-V_bond_orders": [0.68, 0.69, 0.62, 0.62]}, {"donor": "OH", "B3LYP-D4_lengths_Å": [1.813], "ωB97M-V_bond_orders": [1.18]}, {"donor": "H₂O", "B3LYP-D4_lengths_Å": [2.145], "ωB97M-V_bond_orders": [0.37]}], "ωB97M-V_charges_e": {"W": 2.18, "F, on average": -0.56, "OH": -0.19, "H₂O": 0.24}, "ωB97M-V_spin_on_the_centre": 0.89, "most_positive_proton": {"on": "O", "ωB97M-V_charge_e": 0.463, "B3LYP-D4_bond_length_Å": 0.97}, "ωB97M-V_levels_eV": {"highest filled": -8.654, "lowest empty": -0.348}, "ωB97M-V_dipole_D": 12.35, "ωB97M-V_SMD_solvation_energy_kJ_per_mol": -128.7, "B3LYP-D4_zero_point_energy_kJ_per_mol": 120.0, "symmetry_number": 1, "searched": {"relaxations by the learned potential": 176, "constitutions ranked by DFT": 9, "forms that DFT began to relax": 9}, "B3LYP-D4_harmonic_wavenumbers_cm⁻¹": "72 120 131 151 162 195 208 211 253 265 336 376 424 450 544 555 580 619 742 795 1597 3701 3774 3800", "B3LYP-D4_atoms_Å": "W 0.000 0.000 0.000; F -1.434 0.052 1.309; F 1.224 -0.108 -1.508; F -1.376 -0.068 -1.308; F 0.015 -1.911 0.129; O 1.310 0.365 1.198; O -0.230 2.109 -0.321; H 1.973 0.831 1.732; H 0.425 2.584 -0.863; H -0.462 2.683 0.431"}, {"species": "[WF₄(OH)(H₂O)]⁻", "spin": "triplet", "spins_tried": ["triplet", "singlet"], "ωB97M-V_⟨S²⟩": 2.005, "coordination_number": 6, "shape": "octahedral", "opposite_each_other": ["F and F", "F and H₂O", "F and OH"], "bonds_to_the_centre": [{"donor": "F", "B3LYP-D4_lengths_Å": [1.975, 1.975, 2.001, 2.011], "ωB97M-V_bond_orders": [0.57, 0.57, 0.52, 0.53]}, {"donor": "OH", "B3LYP-D4_lengths_Å": [1.959], "ωB97M-V_bond_orders": [0.79]}, {"donor": "H₂O", "B3LYP-D4_lengths_Å": [2.2], "ωB97M-V_bond_orders": [0.32]}], "ωB97M-V_charges_e": {"W": 1.88, "F, on average": -0.64, "OH": -0.49, "H₂O": 0.19}, "ωB97M-V_spin_on_the_centre": 1.8, "most_positive_proton": {"on": "O", "ωB97M-V_charge_e": 0.444, "B3LYP-D4_bond_length_Å": 0.973}, "ωB97M-V_levels_eV": {"highest filled": -7.167, "lowest empty": 0.8}, "ωB97M-V_dipole_D": 12.76, "ωB97M-V_SMD_solvation_energy_kJ_per_mol": -348.4, "B3LYP-D4_zero_point_energy_kJ_per_mol": 117.9, "symmetry_number": 1, "searched": {"relaxations by the learned potential": 704, "constitutions ranked by DFT": 23, "forms that DFT began to relax": 37}, "other_forms": [{"form": "[WF₄(OH)(H₂O)]⁻", "spin": "singlet", "shape": "octahedral", "donors": {"F": 4, "OH": 1, "H₂O": 1}, "free_energy_above_it_with_no_outer_waters_kJ_per_mol": {"ωB97M-V": 73.5, "PBE0-D3(BJ)": 86.6, "r²SCAN-D4": 91.2, "LC-ωPBE-D3(BJ)": 94.2}}], "B3LYP-D4_harmonic_wavenumbers_cm⁻¹": "51 105 136 140 150 165 179 191 217 253 369 370 462 476 493 498 526 618 691 773 1597 3723 3747 3790", "B3LYP-D4_atoms_Å": "W 0.000 0.000 0.000; F 0.657 1.719 -0.717; F -1.517 0.928 0.937; F -0.455 -1.711 0.876; F 1.184 0.344 1.575; O -1.171 -0.333 -1.535; O 1.681 -1.011 -0.996; H -0.779 -0.809 -2.285; H 2.020 -0.596 -1.808; H 1.560 -1.953 -1.210", "its_clusters_with_outer_waters": [{"hydrogen_bonds_given_to_the_outer_waters": 3, "hydrogen_bonds_taken_from_them": 7, "ωB97M-V_charge_on_them_e": -0.13, "B3LYP-D4_bonds_to_the_centre_Å": {"F": [1.975, 1.978, 2.014, 2.052], "OH": [1.95], "H₂O": [2.153]}, "ωB97M-V_chemical_potential_less_that_with_no_outer_waters_kJ_per_mol": -23.6}], "the_first_cluster's_B3LYP-D4_atoms_Å": "W 0.000 0.000 0.000; F 0.681 1.843 -0.203; F -1.781 0.772 0.664; F -0.583 -1.808 0.554; F 0.731 0.127 1.873; O -0.738 -0.160 -1.798; O 1.867 -0.760 -0.754; H -0.150 -0.550 -2.494; H 2.209 -0.205 -1.510; H 1.778 -1.686 -1.143; O -2.644 1.317 -5.450; H -2.298 1.926 -6.120; H -2.314 1.669 -4.583; O 0.753 -1.199 -3.879; H 0.084 -1.091 -4.593; H 1.402 -0.468 -3.914; O -1.484 -1.140 -5.449; H -1.574 -1.568 -6.314; H -1.908 -0.246 -5.540; O 1.025 2.940 -2.673; H 0.975 2.749 -1.714; H 0.111 2.727 -2.972; O -1.080 -3.766 -1.309; H -1.007 -3.149 -0.553; H -1.602 -3.256 -1.970; O 1.520 -3.061 -2.033; H 0.641 -3.418 -1.759; H 1.299 -2.537 -2.837; O -2.042 1.803 3.170; H -2.926 2.198 3.185; H -1.957 1.424 2.270; O 3.375 -0.415 2.237; H 2.420 -0.220 2.119; H 3.668 -0.686 1.354; O -1.616 2.079 -3.062; H -1.338 1.225 -2.646; H -2.114 2.517 -2.333; O -2.538 -1.988 -2.946; H -2.230 -1.834 -3.865; H -2.096 -1.271 -2.443; O 2.544 0.692 -2.948; H 2.045 1.551 -2.927; H 3.462 0.919 -3.160; O -2.833 2.899 -0.699; H -2.461 2.155 -0.176; H -2.437 3.694 -0.312"}], "run_times": ["a search by a learned potential (OrbMol-v2, with a cheap continuum), with single points and forces by B3LYP-D4 in C-PCM water in PySCF, 3 runs (13 atoms): 133 to 203 s each on 8 vCPUs (AMD EPYC, Intel Xeon).", "relaxation of the likeliest forms by B3LYP-D4 in C-PCM water, in PySCF, 4 runs (10 to 13 atoms): 279 to 559 s each on 8 vCPUs (AMD EPYC, Intel Xeon).", "a search by a learned potential (OrbMol-v2, with a cheap continuum), with single points by B3LYP-D4 in C-PCM water in PySCF (3 atoms): 18 s on 8 vCPUs (AMD EPYC).", "relaxation of the likeliest forms by B3LYP-D4 in C-PCM water, in PySCF, 2 runs (3 to 10 atoms): 17 to 394 s each on 4 vCPUs (AMD EPYC).", "vibrations by B3LYP-D4 in C-PCM water, in PySCF, 3 runs (2 to 10 atoms): 5 to 328 s each on 4 vCPUs (AMD EPYC, Intel Xeon).", "def2-TZVPD single points in PySCF, in four functionals in SMD water, and in ωB97M-V also in C-PCM and a vacuum, 10 runs (2 to 13 atoms): 5 to 424 s each on 4 vCPUs (AMD EPYC, Intel Xeon).", "vibrations by B3LYP-D4 in C-PCM water, in PySCF, 2 runs (10 atoms): 96 to 105 s each on 16 vCPUs (AMD EPYC).", "a search of outer waters by a learned potential (OrbMol-v2, with a cheap continuum), 2 runs (46 atoms): 678 to 704 s each on 32 vCPUs (AMD EPYC).", "relaxation with outer waters by B3LYP-D4 in C-PCM water, in PySCF, 4 runs (46 atoms): 740 to 2,348 s each on 16 vCPUs (AMD EPYC, Intel Xeon).", "a search of outer waters by a learned potential (OrbMol-v2, with a cheap continuum), with a closed-shell stand-in for the centre, 2 runs (46 atoms): 762 to 831 s each on 32 vCPUs (Intel Xeon).", "a search by a learned potential (OrbMol-v2, with a cheap continuum and a closed-shell stand-in for the centre), with single points and forces by B3LYP-D4 in C-PCM water in PySCF, 2 runs (10 atoms): 146 to 154 s each on 8 vCPUs (AMD EPYC, Intel Xeon).", "vibrations with outer waters by B3LYP-D4 in C-PCM water, in PySCF, 2 runs (46 atoms): 1,238 to 1,751 s each on 32 vCPUs (AMD EPYC).", "def2-TZVPD single points in PySCF, in three functionals in SMD water (46 atoms): 1,064 s on 16 vCPUs (AMD EPYC).", "relaxation by B3LYP-D4 in C-PCM water, in PySCF (2 atoms): 17 s on 4 vCPUs (AMD EPYC)."]}